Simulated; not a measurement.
{"film": "Co", "face": "Co(0001)", "precursor": "CoH(PF3)4", "co_reactants": ["O2", "CH3OH"], "about": "A calculated cycle of thermal atomic layer deposition (ALD), in growth on one face of the film itself, so it says nothing of nucleation on another material. Its values are calculated, and use a measurement only where they say so. The precursor and the process may never have been tried, and volatility wasn't calculated. * marks an adsorbed species, (g) a gas and (s) a solid. Formulas show which atoms are joined, and no multiple bonds.", "caveat": "In rev-vdW-DF2's tests of this slab with Cl, CO and an adatom, a finer k-mesh than the energies' moved an energy of adsorption by up to 0.02 eV (1.2%), a wider cell (where the site was the same) by 0.01 eV (0.7%), and more held layers by 0.02 eV (0.9%), where the percentages are of those energies' mean size. r²SCAN+rVV10 makes the clean slab a stronger magnet than rev-vdW-DF2 does (1.80 μB an atom against 1.67), and can stand apart on it: counted from CH₄ and H₂, it puts a C atom 0.67 eV higher, against at most 0.13 on the pure metals without spin.", "series": ["Thermal ALD on Co(0001) with O2 and then CH3OH, in which the metal's precursor changes", "Thermal ALD on Co(0001) from CoH(PF3)4, in which the co-reactant changes", "Thermal ALD from CoH(PF3)4 and O2 and then CH3OH, in which the film or its face changes"], "conditions": "CoH(PF3)4 at 10 Pa for 2 s, then O2 at 100 Pa for 10 s, then CH3OH at 100 Pa for 10 s, each followed by 5 s in vacuum.", "method": {"slab": "The slab was cut from the crystal at rev-vdW-DF2's lattice (a = 2.478, c = 4.003 Å), and is 6.0 Å thick, with its lowest 50% of atoms held. It's a magnet in rev-vdW-DF2, with up to 1.7 μB on an atom, and the learned potentials that proposed its structures take no spin.", "dft": "Plane-wave PAW DFT in our DFT code. Each adsorbed fragment and each step was calculated alone on a slab about 11 to 14 Å wide. Learned potentials proposed poses and paths, and rev-vdW-DF2 gave the structures and the adsorbates' harmonic vibrations. r²SCAN+rVV10, optB88-vdW and RPBE are single points on those. optB88-vdW is close kin to rev-vdW-DF2, so their agreement shows little. RPBE has no dispersion, and can leave a molecule unbound on those structures, which acts as a false barrier to its landing, so its kinetics means little for bulky precursors.", "network": "The steps were listed by rule: the loss of each ligand, the scissions of small fragments, chosen transfers of H and of ligands, and the ways to volatile products. A step outside that list may be faster. A metal complex or silane that any of our cycles doses is taken only in the pose in which it lands, even where a step makes it on the face. Some have a form that is lower by 0.2 to about 2 eV, so such a step can be far too slow. No step here joins C* to C2*, which can matter. ", "rates": "Harmonic transition-state theory, on the adsorbates' own modes less a saddle's lowest, with those under 50 cm⁻¹ raised to that, and ideal gases with their full entropy. There's no tunnelling, and equivalent paths count once. Diffusion and a molecule's landing in its adsorbed state are assumed to have no barrier. An atom joins or leaves a solid, with no barrier, as a bare adatom. On a flat face a lone one usually lies well above the solid, so the last ligand may leave more easily at a real step or island. A metal atom can also do so with one of the face's O, as at a kink, and in a further run with one halogen. Either can give etching, which may or may not be real. Where DFT's layers of a compound film's own elements, or of Al or Zn, gather into islands, atoms also pass straight between those and the solids, which can speed etching as well as growth, though a step's values are a lone adatom's. Other atoms first have to leave theirs.", "simulation": "Our own mean-field rate equations, with 15 sites a nm² and nothing fitted to measurements, ran from the clean face for up to 100 cycles. Residues can go on building up for thousands, so even a growth that isn't marked as still changing may later fall, or stop. By-products never return, one with a metal, Si or B but no C or H leaves no faster than its vapour pressure in that functional allows (where it isn't also a reactant, and the calculated solids and 100 Pa of O2 can make it up; RPBE's is often many powers of ten above the others', and can give false etching), and the face keeps its structure. In a cycle, residues stay on top and block the face, and a solid that their chemical potentials favour is only noted. The precursor was also run by itself, on the steps that all its cycles on this face share, and once more with its metal's carbides, nitrides, oxides and phosphides free to grow and one atomic layer of the film within reach. Any carbon of its own can also become graphite, with no barrier, in a third such run, and in no other. In those three its own O, and its N except on a nitride, are crowded as its other fragments are. No other solid has a surface of its own, so the model can miss the growth of an oxide that ends a real window. The cycles ended sooner only where they repeated exactly, or were very slow to integrate. Any others are marked as still changing if their deposit varied by over 5% plus 0.005 atoms a nm² in the last 30, unless they swing. A swing's mean can depend on the time steps. Bare foreign adatoms that are under 1e-20 a site name no solid, unless the face also holds islands of them, or bare carbon chains.", "crowding": "A fragment's binding weakens as in DFT's layers of it, or of one with the same two or more atoms other than H, and steeply beyond the densest, which a small cell can make too sharp for a large ligand. Any other, and NH3, is raised by the layer's spreading pressure times its van der Waals footprint, and if it's volatile by at most its binding. Any attraction in DFT's layers is left out, unless single atoms gather into islands. A gas with a calculated vapour pressure counts as volatile above 1e-4 Pa, a sharp switch that can itself start or stop the growth. Only this cycle's own layers lend their curves, so another cycle on this face may crowd the same fragment differently. A molecule that may lie on top of the layer takes almost no room, so one that evaporates slowly can pile up past a layer. A metal complex's saddle is raised as its reactants are, and any other by the mean of its two sides. There are no hydrogen bonds between unlike species, so NH3 and H2O are hindered too much. In 5678 of our rev-vdW-DF2 calculations of a fragment or a saddle in a layer of another, made after this rule was chosen, the mean rise was 0.52 eV, and 0.80 eV by this rule, whose mean error was 0.50 eV (77% of the rises' mean size). 40% of those layers were of O, CO, Cl or F, and 75% on pure metals. A full layer can jam, since a step's products need their whole size in it, which can give a false lack of growth. Growth can be very sensitive to those sizes: making one residue 7% smaller cut one cycle's a hundredfold, and giving fragments that differ only in H their own sizes, in place of one, moved some onsets by over 200 K, in several functionals alike. The model also assumes that H crowds only H, that bare metal atoms crowd only each other, that a co-reactant's own O, N, halogen, Si, B, Al or Zn species crowd only each other (but for O beside a halide or oxide precursor), and that all the rest crowd each other. In DFT's layers those groups do crowd each other. The assumption stands in for a real layer's defects and for reactions on top of it, so the groups' amounts can add up to more than a real face holds. One further run has a single group."}, "checks_against_measurements": ["This model missed our pass mark against published processes (70% of each outcome right, and temperatures within 50 K, better than guessing their median and 75% in order). So did an earlier version, whose cases guided its changes. It ran at its own doses, on flat faces, and is fitted to no case, but wasn't built blind to any. Growth counted, self-limited or not, at any temperature that the paper tried, unless one foreign solid stayed favoured. The figures are rev-vdW-DF2's. Its new cases are too few for a pass. Of 6 processes that grew the metal, it grew it in 3, but all of those are just old cases with one more dose. In 6 that grew an oxide or a nitride, it grew no metal, but nothing else either. For 7 precursors, its temperatures of decomposition were a mean 219 K from the published ones (42% of the absolute temperature; +162 K with its sign), or 120 K (23%; +40 K) if their carbon can become graphite, against 85 K for guessing their median. Many of the published ones are only upper bounds, and one is disputed. On the old cases, which are no test of the changes, it grew the metal in 19 of the 24 that did (RPBE in 4, and rev-vdW-DF2 in 2 if every adsorbate crowds every other), and wrongly in 3 of the 11 that didn't. It was off by 78 K (16%; +58 K) in 18 lowest reported temperatures of growth, against 47 K for guessing, and by 267 K (50%; +255 K) in 8 of decomposition, or 126 K (24%; +37 K) with graphite, against 86 K. Temperatures outside 50 to 650 °C count as those ends, and without graphite 9 of the 15 precursors didn't decompose below 650 °C. Most of the processes that grew the metal burn the ligands of Ru, Rh or Ir, and none confirms the model's growth from a chloride, or of a silicide or an aluminide.", "The model also missed our pass mark on published processes for Co, Cu, Ni, Pt, W and four nitrides, with no silicide or aluminide among them. They were listed beforehand, but the model was then changed after runs on closely related cycles, and a few weren't calculated. In rev-vdW-DF2 it grew the metal in 13 of 15 that did (7 if every adsorbate crowds every other, and 4 in RPBE), though two of those were only a Cu precursor's own decomposition. The count stayed at 13 until more of nitrogen's steps were added, which made it 14, but that came after these results had been seen, so the gain is no test. It grew the metal in just 2 of 12 more that had been set aside as poorer tests. It grew a conducting nitride in 2 of 10 that did, and only from 450 °C. Of 28 that gave an oxide, another nitride or nothing, it wrongly grew the conductor in 11 (4 with that crowding), and nothing in 14. With O₂ or O₃ as the only co-reactant, all 12 processes of Co, Cu, Ni and W really gave oxides, but it gave the metal in 7. It was off by a mean 122 K (23% of the absolute temperature; +89 K with its sign) in 11 lowest reported temperatures of growth, most of all on the nitrides, against 79 K for guessing their median. In 11 temperatures of decomposition, many only bounds and none on Cu or Ni, it was off by 264 K (51%; +264 K), or 135 K (26%; +84 K) with graphite, against 66 K. Those figures count as 650 °C the 2 that didn't grow below that, and the 7 that didn't decompose (1 with graphite).", "Against the tabulated enthalpies of 26 whole reactions of 12 precursors (halides, carbonyls and RuO₄), for each molecule of precursor, the mean absolute error was 1.57 eV (47% of the mean size) in rev-vdW-DF2, 1.59 (47%) in r²SCAN+rVV10, 1.94 (57%) in optB88-vdW and 1.76 (52%) in RPBE. Every one was too far uphill in every method, so the methods' spread doesn't show this error. VASP repeated three of them in all but RPBE, and was a further 0.05 to 0.36 eV uphill (2% to 13% of the error). In rev-vdW-DF2, 93 differences between them of over 0.3 eV (5.1 on average) were 15% off, and 95% had the right sign. So rev-vdW-DF2 missed our pass mark (0.5 eV and 15%). For 3 that burn two precursors' ligands, the mean absolute error was 5.53 eV (8.9% of the mean size) in rev-vdW-DF2, 4.46 (7.1%) in r²SCAN+rVV10, 5.67 (9.1%) in optB88-vdW and 4.88 (7.8%) in RPBE. So rev-vdW-DF2 missed our pass mark (the same).", "Against 15 barriers of small molecules on Ru, Rh, Ir and NiAl, derived from measurements (three are those of functionals that match molecular beams, one of them RPBE), the mean absolute error was 0.41 eV (46% of the mean size) in rev-vdW-DF2, 0.50 (55%) in r²SCAN+rVV10, 0.35 (39%) in optB88-vdW and 0.16 (18%) in RPBE. On average rev-vdW-DF2 put the 7 from the gas 0.56 eV (77%) too low, the 5 splittings on the surface 0.29 eV (31%) too low and the 3 recombinations 0.28 eV (22%) too high. In rev-vdW-DF2, 29 differences between them of over 0.2 eV (0.87 on average) were 58% off, and 86% had the right sign. So rev-vdW-DF2 missed our pass mark (0.2 eV and 25%, with differences under 50% off and 85% right in sign). RPBE met it. Trends between faces are barely tested. No measured case had a halogen, a precursor or a large ligand, or was on Mo or a silicide.", "Against 9 binding energies of H, O and small molecules on Ru, Rh and Ir, derived from measurements, the mean absolute error was 0.33 eV (29% of the mean size) in rev-vdW-DF2, 0.49 (43%) in r²SCAN+rVV10, 0.33 (29%) in optB88-vdW and 0.29 (25%) in RPBE. In rev-vdW-DF2, all of them were too strong. RPBE's error is mostly that of NH₃ and two alkanes, which it binds too weakly or not at all. In rev-vdW-DF2, 7 differences between them of over 0.2 eV (0.61 on average) were 25% off, and 100% had the right sign. So rev-vdW-DF2 missed our pass mark (0.2 eV and 25%, with differences under 50% off and 85% right in sign). Trends between faces are barely tested. No measured case had a halogen, a precursor or a large ligand, or was on Mo or a compound."], "this_network": {"fragments": 68, "steps": {"with a saddle": 109, "with no saddle on their lowest proposed path": 4, "with an estimated top": 3, "dropped, since a fragment of theirs falls apart by itself": 2}, "layers": 13}, "how_steps_are_given": "Each functional's list is the reaction energy and the barrier (electronic, in eV), and log10 of the rate constant per second at 200, 300 and 400 °C. All are for the bare face, and count from reactants that lie apart, so crowding changes them. A rate is the constant times each reactant's coverage, and a landing's is for one site at its dose's pressure. The bonds and the prefactor are rev-vdW-DF2's, and the prefactor goes with the electronic barrier at 300 °C. The lists of fastest steps rank only scissions, chosen transfers and desorption, and not additions or most other reverse steps, which may be faster.", "cycle": {"simulation": "rev-vdW-DF2's at 125 °C", "outcome": "unlimited growth, with solid Co3O4 favoured", "its last cycle's balance for each Co atom, to two figures, without traces but with side reactions, which an endless supply of gas can make huge": "CoH(PF3)4(g) + 2.6 CH3OH(g) + 3.5 O2(g) → Co(s) + 4 POF3(g) + 2.6 CO2(g) + 5.2 H2(g) + 0.43 H2O(g) + 0.07 HF(g)", "route": "One closed route along that cycle's net flows, for one unit of Co. Others run beside it, so its net reaction needn't be the balance. On balance this route takes up no CH3OH.", "net": {"reaction": "CoH(PF3)4(g) + 2 O2(g) → Co(s) + 4 POF3(g) + 1/2 H2(g)", "electronic energy, and free energy at 200, 300 and 400 °C with each gas at 1 bar, in eV": {"rev-vdW-DF2": [-8.99, -9.85, -10.03, -10.19], "r²SCAN+rVV10": [-9.66, -10.53, -10.7, -10.87], "optB88-vdW": [-9.01, -9.88, -10.05, -10.21], "RPBE": [-8.86, -9.73, -9.9, -10.06]}, "agreement": "The functionals agree on the sign at 300 °C, where they differ by up to 0.80 eV, or 8% of its mean size.", "by_other_methods": {"about": "Enthalpy at 298 K, partly from measurement. The gases and the solid's free atoms are in each method, in Gaussians, with rev-vdW-DF2's vibrations. The atoms condense by their elements' measured enthalpies of sublimation (CRC Handbook, 2000), and a compound forms from its elements in rev-vdW-DF2. It has no spin–orbit coupling, whose lowering of a heavy atom would put deposition further downhill. No rate or simulation uses it. Against the tabulated enthalpies of 12 reductions of gaseous halides and oxides by H₂, the mean absolute error was 0.46 eV (20% of the mean size) in ωB97M-V, 0.55 (23%) in ωB97M(2) and 0.35 (15%) in CCSD(T). So ωB97M-V missed our pass mark (0.5 eV and 15%). On the 26 reactions by which the slabs' methods were checked, the mean absolute error was 0.72 eV (21% of the mean size) in ωB97M-V, 0.85 (25%) in ωB97M(2) and 0.32 (9.4%) in CCSD(T). On the 3 that burn ligands, the mean absolute error was 1.68 eV (2.7% of the mean size) in ωB97M-V, 1.68 (2.7%) in ωB97M(2) and 0.32 (2.1%) in CCSD(T) (on the 1 that gave a value). No scored case had Rh or Ir. The double hybrid ωB97M(2) can break down on Ni and Co complexes: it gives 4.0 eV for Ni(CO)4 → Ni + 4 CO, over twice CCSD(T)'s 1.9. No scored case had Co.", "enthalpy_at_25_°C_eV": {"ωB97M-V": -10.75, "ωB97M(2)": -7.76}}}, "doses": [{"dose": "CoH(PF3)4", "sum": "CoH(PF3)4(g) + 4 O* → Co(s) + 4 POF3(g) + 1/2 H2(g)", "steps": [{"step": "CoH(PF3)4(g) → CoH(PF3)4*", "rev-vdW-DF2": [-0.56, 0.0, 3.6, 3.5, 3.0], "r²SCAN+rVV10": [-0.76, 0.0, 3.6, 3.6, 3.5], "optB88-vdW": [-0.78, 0.0, 3.6, 3.6, 3.5], "RPBE": [0.36, 0.36, -5.4, -4.5, -3.8]}, {"step": "CoH(PF3)4* → Co(PF3)4* + H*, with no saddle by assumption", "note": "Many starts of CoH(PF3)4* fell apart as they relaxed on the learned potential PET-MAD, so the simulation lets it split and rejoin with no saddle, beside any path that has one. DFT didn't test that.", "reaction_energy_eV": {"rev-vdW-DF2": -0.72, "r²SCAN+rVV10": -1.08, "optB88-vdW": -0.59, "RPBE": 0.84}}, {"step": "Co(PF3)4* → Co(PF3)3* + PF3*", "rev-vdW-DF2": [-1.74, 0.55, 7.6, 8.5, 9.2], "r²SCAN+rVV10": [-1.83, 0.74, 5.5, 6.9, 7.8], "optB88-vdW": [-1.69, 0.6, 7.0, 8.1, 8.9], "RPBE": [-1.85, 0.78, 5.1, 6.5, 7.5], "bonds_at_the_saddle": "Co–P 2.83 Å", "log10_prefactor": 13.3}, {"step": "Co(PF3)3* → Co(PF3)2* + PF3*", "rev-vdW-DF2": [-0.19, 0.36, 8.6, 9.3, 9.7], "r²SCAN+rVV10": [-0.03, 0.42, 7.9, 8.7, 9.3], "optB88-vdW": [-0.18, 0.38, 8.4, 9.1, 9.6], "RPBE": [-0.28, 0.47, 7.5, 8.3, 8.9], "bonds_at_the_saddle": "Co–F 2.64 Å", "log10_prefactor": 12.5}, {"step": "Co(PF3)2* → Co(PF3)* + PF3*", "note": "In DFT further bonds parted beyond its top.", "rev-vdW-DF2": [-0.12, 0.19, 10.9, 11.2, 11.4], "r²SCAN+rVV10": [-0.13, 0.14, 11.4, 11.6, 11.8], "optB88-vdW": [-0.1, 0.22, 10.6, 10.9, 11.2], "RPBE": [-0.32, 0.16, 11.1, 11.4, 11.6], "bonds_at_the_saddle": "Co–P 2.86 Å", "log10_prefactor": 12.8}, {"step": "Co(PF3)* → Co* + PF3*", "note": "Its lowest proposed path had no saddle. Any further barrier is the height of a pose on that path over the lowest one.", "rev-vdW-DF2": [-0.09, 0.0, 12.6, 12.5, 12.5], "r²SCAN+rVV10": [-0.09, 0.0, 12.4, 12.4, 12.3], "optB88-vdW": [-0.09, 0.0, 12.7, 12.6, 12.5], "RPBE": [-0.2, 0.0, 13.0, 12.9, 12.8], "log10_prefactor": 12.5}, {"step": "PF3* + O* → POF3*", "times": "4", "note": "Its lowest proposed path had no saddle. Any further barrier is the height of a pose on that path over the lowest one.", "rev-vdW-DF2": [1.16, 1.16, 1.2, 3.5, 5.2], "r²SCAN+rVV10": [0.98, 0.98, 3.1, 5.0, 6.5], "optB88-vdW": [1.11, 1.11, 1.7, 4.0, 5.5], "RPBE": [0.74, 0.96, 2.6, 4.4, 5.6], "log10_prefactor": 13.7}, {"step": "POF3* → POF3(g)", "times": "4", "rev-vdW-DF2": [0.33, 0.33, 12.6, 13.0, 13.1], "r²SCAN+rVV10": [0.49, 0.49, 10.9, 11.6, 12.1], "optB88-vdW": [0.4, 0.4, 11.8, 12.4, 12.7], "RPBE": [-0.21, 0.0, 13.0, 13.1, 13.1], "log10_prefactor": 15.9}, {"step": "2 H* → H2*, with no saddle by assumption", "times": "1/2", "note": "Many starts of H2* fell apart as they relaxed on the learned potential PET-MAD, so the simulation lets it split and rejoin with no saddle, beside any path that has one. DFT didn't test that.", "reaction_energy_eV": {"rev-vdW-DF2": 0.81, "r²SCAN+rVV10": 0.94, "optB88-vdW": 0.78, "RPBE": 0.78}}, {"step": "H2* → H2(g)", "times": "1/2", "rev-vdW-DF2": [0.29, 0.29, 11.6, 12.0, 12.3], "r²SCAN+rVV10": [0.34, 0.34, 11.0, 11.6, 11.9], "optB88-vdW": [0.22, 0.22, 12.4, 12.7, 12.9], "RPBE": [0.02, 0.02, 13.0, 13.1, 13.1], "log10_prefactor": 14.6}, {"step": "Co* → Co(s)", "reaction_energy_eV": {"rev-vdW-DF2": -1.03, "r²SCAN+rVV10": -0.95, "optB88-vdW": -0.98, "RPBE": -0.94}}]}, {"dose": "O2", "sum": "2 O2(g) → 4 O*", "steps": [{"step": "O2(g) → O2*", "times": "2", "rev-vdW-DF2": [-0.83, 0.0, 5.2, 5.1, 5.1], "r²SCAN+rVV10": [-0.85, 0.0, 5.2, 5.1, 5.1], "optB88-vdW": [-0.87, 0.0, 5.2, 5.1, 5.1], "RPBE": [-0.15, 0.0, 3.5, 3.3, 3.3]}, {"step": "O2* → 2 O*, with no saddle by assumption", "times": "2", "note": "Many starts of O2* fell apart as they relaxed on the learned potential PET-MAD, so the simulation lets it split and rejoin with no saddle, beside any path that has one. DFT didn't test that.", "reaction_energy_eV": {"rev-vdW-DF2": -4.69, "r²SCAN+rVV10": -4.82, "optB88-vdW": -4.71, "RPBE": -4.36}}]}]}, "competing_reactions": {"fastest_steps_of_each_reactant_and_ligand": {"CoH(PF3)4*": [{"step": "CoH(PF3)4* → Co(PF3)4* + H*, with no saddle by assumption", "values": "as above"}, {"step": "CoH(PF3)4* → CoH(PF3)4(g)", "rev-vdW-DF2": [0.56, 0.56, 12.2, 13.1, 13.1], "r²SCAN+rVV10": [0.76, 0.76, 10.1, 11.3, 12.1], "optB88-vdW": [0.78, 0.78, 9.9, 11.1, 12.0], "RPBE": [-0.36, 0.0, 13.0, 13.1, 13.1], "log10_prefactor": 18.0}, {"step": "CoH(PF3)4* → Co(PF3)4* + H*", "rev-vdW-DF2": [-0.72, 0.32, 10.6, 11.0, 11.3], "r²SCAN+rVV10": [-1.08, 0.26, 11.2, 11.5, 11.8], "optB88-vdW": [-0.59, 0.31, 10.7, 11.1, 11.4], "RPBE": [0.84, 0.99, 3.1, 4.6, 5.7], "bonds_at_the_saddle": "Co–H 1.84 Å", "log10_prefactor": 13.8}], "O2*": [{"step": "O2* → 2 O*", "note": "Its lowest proposed path had no saddle. Any further barrier is the height of a pose on that path over the lowest one.", "rev-vdW-DF2": [-4.69, 0.0, 13.0, 13.1, 13.1], "r²SCAN+rVV10": [-4.82, 0.0, 13.0, 13.1, 13.1], "optB88-vdW": [-4.71, 0.0, 13.0, 13.1, 13.1], "RPBE": [-4.36, 0.0, 13.0, 13.1, 13.1], "log10_prefactor": 13.1}, {"step": "O2* → O2(g)", "rev-vdW-DF2": [0.83, 0.83, 7.4, 8.8, 9.8], "r²SCAN+rVV10": [0.85, 0.85, 7.2, 8.7, 9.7], "optB88-vdW": [0.87, 0.87, 7.0, 8.5, 9.5], "RPBE": [0.15, 0.15, 13.0, 13.1, 13.1], "log10_prefactor": 16.1}], "CH3OH*": [{"step": "CH3OH* → CH3OH(g)", "rev-vdW-DF2": [0.57, 0.57, 10.5, 11.3, 11.9], "r²SCAN+rVV10": [0.7, 0.7, 9.1, 10.2, 10.9], "optB88-vdW": [0.61, 0.61, 10.0, 11.0, 11.6], "RPBE": [0.0, 0.0, 13.0, 13.1, 13.1], "log10_prefactor": 16.4}, {"step": "CH3OH* → CH3O* + H*", "rev-vdW-DF2": [-0.81, 0.79, 6.4, 7.6, 8.4], "r²SCAN+rVV10": [-1.05, 0.79, 6.4, 7.6, 8.4], "optB88-vdW": [-0.78, 0.85, 5.9, 7.1, 8.0], "RPBE": [-0.53, 0.97, 4.6, 6.1, 7.1], "bonds_at_the_saddle": "O–H 1.30 Å", "log10_prefactor": 14.6}, {"step": "CH3OH* → CH2OH* + H*", "rev-vdW-DF2": [0.03, 0.86, 4.4, 5.7, 6.7], "r²SCAN+rVV10": [-0.05, 0.94, 3.6, 5.0, 6.1], "optB88-vdW": [0.16, 0.97, 3.3, 4.8, 5.9], "RPBE": [0.41, 1.14, 1.5, 3.3, 4.6], "bonds_at_the_saddle": "C–H 1.52 Å", "log10_prefactor": 13.3}], "PF3*": [{"step": "PF3* → PF2* + F*", "rev-vdW-DF2": [0.04, 1.02, 2.2, 4.1, 5.4], "r²SCAN+rVV10": [-0.1, 1.09, 1.4, 3.4, 4.8], "optB88-vdW": [0.06, 1.04, 2.0, 3.9, 5.2], "RPBE": [0.24, 1.2, 0.3, 2.5, 4.0], "bonds_at_the_saddle": "P–F 2.15 Å", "log10_prefactor": 13.0}, {"step": "PF3* → PF3(g)", "rev-vdW-DF2": [1.5, 1.5, 1.5, 4.0, 5.8], "r²SCAN+rVV10": [1.77, 1.77, -1.5, 1.6, 3.8], "optB88-vdW": [1.48, 1.48, 1.6, 4.1, 5.9], "RPBE": [0.85, 0.85, 8.3, 9.7, 10.6], "log10_prefactor": 17.2}]}, "the_precursor_alone": {"about": "One dose and purge of the precursor on the clean face at 400 °C, in rev-vdW-DF2's simulation.", "gases_given_off_less_taken_up_per_nm2": {"PF3(g)": 380, "CoH(PF3)4(g)": -96, "H2(g)": 43, "HF(g)": 9.2}, "left_on_each_nm2": {"P*": 3.2, "F*": 0.34}, "one_of_its_routes": "CoH(PF3)4(g) → Co(s) + 4 PF3(g) + 1/2 H2(g)", "steps": [{"step": "CoH(PF3)4(g) → CoH(PF3)4*", "values": "as above"}, {"step": "CoH(PF3)4* → Co(PF3)4* + H*, with no saddle by assumption", "values": "as above"}, {"step": "Co(PF3)4* → Co(PF3)3* + PF3*", "values": "as above"}, {"step": "Co(PF3)3* → Co(PF3)2* + PF3*", "values": "as above"}, {"step": "Co(PF3)2* → Co(PF3)* + PF3*", "values": "as above"}, {"step": "Co(PF3)* → Co* + PF3*", "values": "as above"}, {"step": "PF3* → PF3(g)", "times": "4", "values": "as above"}, {"step": "2 H* → H2*, with no saddle by assumption", "times": "1/2", "values": "as above"}, {"step": "H2* → H2(g)", "times": "1/2", "values": "as above"}, {"step": "Co* → Co(s)", "values": "as above"}]}, "by_thermodynamics": {"about": "Each reactant's most favourable overall reaction by itself or with the film, whatever its rate, among the calculated solids and this network's gases, by rev-vdW-DF2's free energy at 300 °C.", "CoH(PF3)4": {"reaction": "CoH(PF3)4(g) → 1/3 Co2P(s) + 1/3 Co(s) + 11/3 PF3(g) + HF(g)", "electronic energy, and free energy at 200, 300 and 400 °C with each gas at 1 bar, in eV": {"rev-vdW-DF2": [1.97, -1.01, -1.58, -2.14], "r²SCAN+rVV10": [2.84, -0.13, -0.7, -1.27], "optB88-vdW": [2.02, -0.96, -1.53, -2.09], "RPBE": [1.36, -1.61, -2.18, -2.75]}, "agreement": "The functionals agree on the sign at 300 °C, where they differ by up to 1.48 eV, or 99% of its mean size."}, "O2": {"reaction": "3/2 Co(s) + O2(g) → 1/2 Co3O4(s)", "electronic energy, and free energy at 200, 300 and 400 °C with each gas at 1 bar, in eV": {"rev-vdW-DF2": [-4.09, -3.09, -2.89, -2.7], "r²SCAN+rVV10": [-5.02, -4.02, -3.82, -3.63], "optB88-vdW": [-4.46, -3.46, -3.26, -3.07], "RPBE": [-3.03, -2.03, -1.83, -1.63]}, "agreement": "The functionals agree on the sign at 300 °C, where they differ by up to 1.99 eV, or 67% of its mean size."}, "CH3OH": {"reaction": "CH3OH(g) → 1/4 CO2(g) + 3/4 CH4(g) + 1/2 H2O(g)", "electronic energy, and free energy at 200, 300 and 400 °C with each gas at 1 bar, in eV": {"rev-vdW-DF2": [-0.68, -0.99, -1.04, -1.09], "r²SCAN+rVV10": [-0.7, -1.01, -1.06, -1.11], "optB88-vdW": [-0.68, -0.99, -1.04, -1.1], "RPBE": [-0.78, -1.09, -1.15, -1.2]}, "agreement": "The functionals agree on the sign at 300 °C, where they differ by up to 0.11 eV, or 10% of its mean size."}}, "decomposition_in_the_gas": {"method": "Single points in Gaussian bases in our DFT code, on PBE0-D3(BJ) structures, for the single steps that a search with the learned potential OrbMol-v2 found likeliest. Saddles have transition-state theory's rates, and bonds that break without one a ceiling, from rejoining at every collision. The rates are for 10 Pa of the vapour in 100 Pa of N2, and are forward ones alone, so less is lost where the products rejoin. Surfaces, chains and routes of several steps aren't counted, and can be far faster. Against 5 measured rates of silanes' and aluminium alkyls' eliminations at high pressure, the rates were off by a mean factor of 18.1 in ωB97M-V, 19.8 in PBE0-D3(BJ) and 86.0 in r²SCAN-D4. As free-energy barriers, in ωB97M-V, 8 differences between them of over 0.2 eV (0.68 on average) were 29% off, and 100% had the right sign. So ωB97M-V missed our pass mark (tenfold, with differences under 50% off and 85% right in sign). No transition metal's rate was checked, nor the slowing at low pressure. These rates aren't in the simulation.", "CoH(PF3)4": {"fastest_at_400_°C": "CoH(PF3)4 → CoH(PF3)3 + PF3", "log10 of a ceiling on the calculated channels' forward rate per second at 200, 300 and 400 °C": {"ωB97M-V": [-0.3, 3.3, 5.7], "PBE0-D3(BJ)": [-1.5, 2.3, 5.0], "r²SCAN-D4": [-3.6, 0.6, 3.5], "ωB97M(2)": [-6.0, -1.4, 1.8], "CCSD(T)": [-2.4, 1.6, 4.3]}}, "O2": {"fastest_at_400_°C": "O2 → 2 O", "log10 of a ceiling on the calculated channels' forward rate per second at 200, 300 and 400 °C": {"ωB97M-V": [-48.3, -38.7, -32.0], "PBE0-D3(BJ)": [-49.1, -39.4, -32.5], "r²SCAN-D4": [-51.4, -41.2, -34.1], "ωB97M(2)": [-47.9, -38.4, -31.7], "CCSD(T)": [-45.8, -36.6, -30.2]}}, "CH3OH": {"fastest_at_400_°C": "CH3OH → CH3 + OH", "log10 of a ceiling on the calculated channels' forward rate per second at 200, 300 and 400 °C": {"ωB97M-V": [-27.2, -20.1, -15.0], "PBE0-D3(BJ)": [-26.3, -19.3, -14.4], "r²SCAN-D4": [-24.5, -17.9, -13.2], "ωB97M(2)": [-27.5, -20.3, -15.2], "CCSD(T)": [-26.8, -19.7, -14.8]}}}}, "simulated_growth": {"about": "Simulated every 25 °C. Growth is the metal's atoms a nm² in the last cycle, and counts from 0.15. It's unlimited, as in chemical vapour deposition, if it's over 30 or if a dose of the precursor by itself still deposits over a quarter as much after 200 to 1,900 s of it, on the shared steps, which lack any traps or routes that this cycle's add. That deposit may then still be changing, by tenfold or more. What one reactant deposits otherwise is named at about that share, and etching is a net loss of the metal. Such rates assume an endless supply of gas. Self-limited growth needn't be saturated, since the cycle may clear the residues that stop a reactant by itself. A window is where growth is self-limited, the metal's share of the deposit is within 9 at.% of the film's, the precursor doesn't go on depositing with its residues, and no foreign solid is named. One is named only if it's favoured at the end of every dose (in unlimited growth, of the precursor's), among the elements and the incomplete set of compounds, nearly all binary, that were calculated. The face also has to hold over one atom a nm² of each of its foreign elements, even if only in whole ligands, so a solid may be favoured within a window too. Of several, the one that gains most for each of its atoms is named, though another may be more stable. All four functionals put every checked deposition from a halide, a carbonyl or RuO4 too far uphill, by about half of its enthalpy's mean size, so a lack of growth, or etching, may be false even where they agree.", "doubt": "With no Hubbard U, rev-vdW-DF2 forms CoO from its elements with a static energy of -1.58 eV, 32% less in size than r²SCAN+rVV10's -2.33, so it may miss an oxide. CoO leaves as fast as its vapour pressure in the model allows at 650 °C in RPBE. That rate is an upper bound, and the pressure can be several powers of ten off, so any etching, onset or end of growth there is unsure. Growth counts as self-limited at 500 to 650 °C in rev-vdW-DF2; 450 to 650 °C in optB88-vdW, though it's unlimited at a lower temperature. Only thresholds tell the two apart, so it may still rise in step with the dose. ", "rev-vdW-DF2": {"outcomes": {"50 to 100 °C": "no growth of Co, with solid Co3O4 favoured", "125 °C": "unlimited growth, with solid Co3O4 favoured", "150 to 175 °C": "no growth of Co", "200 °C": "unlimited growth, with solid Co2P favoured", "225 to 475 °C": "unlimited growth, with solid Co2P favoured; the precursor by itself deposits more if its residues can form Co2P"}, "°C": [100, 150, 200, 250, 300, 350, 400], "Co in a cycle": [0.097, 0.089, 0.25, 0.9, 0.4, 1.3, 1.6], "Co from the precursor alone": [1.2, 4.2, 3.6, 1.1, 1.2, 1.3, 1.4], "the same if its residues can form solids": [0.036, 0.59, 2.0, 5.6, 18, 44, 94], "still_changing_in_the_last_cycle": "150 to 350 and 575 to 650 °C", "earlier_cycles_that_did_grow_where_the_last_doesn't,_if_ten_or_more": {"150 °C": 33, "175 °C": 89}, "at_100_°C_where_the_cycles_give_no_growth": {"left_on_each_nm2": {"O*": 19, "PF2O*": 3.4, "F*": 2.7, "H*": 0.14}, "most_limiting_step": "POF3* → POF3(g), in the dose and purge of CoH(PF3)4. Its barrier on the bare face is 0.33 eV. Made ten times faster both ways, it raises the growth a few cycles later from 0.097 to 0.47, the most of 20 tried that pile up no residue. Over the last 20 of 200 more cycles the mean growth is 0.45 with that haste, and 0.088 without."}}, "r²SCAN+rVV10": {"outcomes": {"50 to 150 °C": "no growth of Co, with solid Co3O4 favoured", "175 to 250 °C": "self-limited growth, with solid Co3O4 favoured", "275 °C": "unlimited growth, with solid Co3O4 favoured", "300 to 500 °C": "no growth of Co, with solid Co3O4 favoured", "525 °C": "no growth of Co, with solid Co3O4 favoured; the precursor by itself deposits more if its residues can form Co2P", "550 to 600 °C": "no growth of Co, with solid CoO favoured; the precursor by itself deposits more if its residues can form Co2P", "625 °C": "no growth of Co; the precursor by itself deposits more if its residues can form Co2P", "650 °C": "unlimited growth, with solid Co2P favoured; the precursor by itself deposits more if its residues can form Co2P"}, "°C": [100, 150, 200, 250, 300, 350, 400], "Co in a cycle": [0, 0.034, 0.44, 0.98, 0.087, 0.016, 0], "Co from the precursor alone": [0.026, 0.028, 0.036, 0.059, 0.29, 1.1, 2.1], "the same if its residues can form solids": [0.021, 0.028, 0.047, 0.07, 0.11, 0.21, 0.94], "still_changing_in_the_last_cycle": "550 to 650 °C", "earlier_cycles_that_did_grow_where_the_last_doesn't,_if_ten_or_more": {"300 °C": 32, "325 °C": 35, "350 °C": 37, "375 °C": 39, "400 °C": 43}, "at_150_°C_where_the_cycles_give_no_growth": {"left_on_each_nm2": {"O*": 19, "F*": 4.0, "PF2O*": 2.7, "PO*": 0.44}, "most_limiting_step": "POF3* → POF3(g), in the dose and purge of CoH(PF3)4. Its barrier on the bare face is 0.49 eV. Made ten times faster both ways, it raises the growth a few cycles later from 0.034 to 0.11, the most of 16 tried that pile up no residue. Over the last 20 of 200 more cycles the mean growth is 0.12 with that haste, and 0.034 without."}}, "optB88-vdW": {"outcomes": {"50 to 75 °C": "no growth of Co, with solid Co3O4 favoured", "100 to 125 °C": "unlimited growth, with solid Co3O4 favoured", "150 to 200 °C": "unlimited growth, with solid C favoured", "225 to 425 °C": "unlimited growth, with solid Co2P favoured; the precursor by itself deposits more if its residues can form Co2P", "450 to 650 °C": "self-limited growth; the precursor by itself deposits more if its residues can form Co2P"}, "°C": [100, 150, 200, 250, 300, 350, 400], "Co in a cycle": [0.19, 0.62, 11, 2.1, 2.6, 3.2, 3.8], "Co from the precursor alone": [2.9, 24, 68, 4.2, 3.0, 2.8, 1.5], "the same if its residues can form solids": [0.16, 3.8, 20, 72, 210, 530, 930], "still_changing_in_the_last_cycle": "150 to 375 °C", "at_75_°C_where_the_cycles_give_no_growth": {"left_on_each_nm2": {"O*": 19, "PF2O*": 3.1, "F*": 3.1}, "most_limiting_step": "POF3* → POF3(g), in the dose and purge of CoH(PF3)4. Its barrier on the bare face is 0.40 eV. Made ten times faster both ways, it raises the growth a few cycles later from 0.066 to 0.34, the most of 16 tried that pile up no residue. Over the last 20 of 200 more cycles the mean growth is 0.34 with that haste, and 0.065 without."}}, "RPBE": {"outcomes": {"50 to 500 °C": "no growth of Co, with solid Co3O4 favoured", "525 to 650 °C": "no growth of Co"}, "°C": [100, 150, 200, 250, 300, 350, 400], "Co in a cycle": [0, 0, 0, 0, 0, 0, 0], "Co from the precursor alone": [0, 0, 0, 0, 0, 0, 0], "at_400_°C_where_the_cycles_give_no_growth": {"left_on_each_nm2": {"O*": 9.6}}}, "rev-vdW-DF2, if every adsorbate crowds every other": {"50 to 225 °C": "no growth of Co, with solid Co3O4 favoured", "250 to 650 °C": "no growth of Co, with solid Co3O4 favoured; the precursor by itself deposits more if its residues can form Co2P"}}, "one_simulated_cycle": {"about": "Cycle 100 of rev-vdW-DF2's simulation at 125 °C, on each nm². Only the largest amounts are given.", "doses": [{"dose": "CoH(PF3)4", "gases_given_off_less_taken_up": {"POF3(g)": 1.0, "CoH(PF3)4(g)": -0.32, "H2(g)": 0.13, "H2O(g)": 0.022, "HF(g)": 0.01}, "left_after_its_purge": {"O*": 16, "PF2O*": 4.2, "F*": 1.5, "PO*": 0.19}}, {"dose": "O2", "gases_given_off_less_taken_up": {"O2(g)": -1.2, "POF3(g)": 0.14}, "left_after_its_purge": {"O*": 19, "PF2O*": 3.9, "F*": 1.8, "PO*": 0.4}}, {"dose": "CH3OH", "gases_given_off_less_taken_up": {"H2(g)": 1.5, "CH3OH(g)": -0.82, "CO2(g)": 0.82, "O2(g)": 0.11, "H2O(g)": 0.11, "POF3(g)": 0.085, "HF(g)": 0.0078}, "left_after_its_purge": {"O*": 18, "PF2O*": 3.6, "F*": 1.9, "PO*": 0.53}}], "atoms_still_piling_up_in_each_cycle": {"O": 0.017, "P": 0.0083}}, "simulated_window_up_to_400_°C": {"rev-vdW-DF2": "none", "r²SCAN+rVV10": "none", "optB88-vdW": "none", "RPBE": "none", "agreement": "No functional has one.", "rev-vdW-DF2, if every adsorbate crowds every other": "none", "self-limited growth, without the window's other conditions": {"rev-vdW-DF2": "none", "r²SCAN+rVV10": "175 to 250 °C", "optB88-vdW": "none", "RPBE": "none"}}}